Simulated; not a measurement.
{"formula": "Ni2CrSnO6", "space_group": "R3", "property": "magnetocrystalline anisotropy and orbital moments", "method": {"name": "r²SCAN with spin–orbit coupling, by second variation with a local stand-in for r²SCAN's exchange–correlation kernel in the spins' response", "program": "dft", "known_error": "On 20 ferromagnetic metals in our tests, given their measured structures and orders, it had the measured easy direction for 15 and the anisotropy constant within a factor of two for 10, but another order can reverse its sign."}, "notes": ["The finest k-mesh has 3,456 points, with 67 empty bands and a smearing of 0.1 eV.", "An element's sites are numbered as they come in the structure.", "The remaining notes are on the crystal's structure and ground state.", "r²SCAN+U can choose the wrong magnetic order, or give one to a crystal that really has none."], "caution": "The crystal's structure or ground state is in some doubt; see the notes after the results.", "structure": {"cell": {"a": 5.084, "c": 13.726}, "sites": [["Ni", "3a", 0, 0, 0], ["Ni", "3a", 0, 0, 0.4979], ["Cr", "3a", 0, 0, 0.6976], ["Sn", "3a", 0, 0, 0.2021], ["O", "9b", -0.0088, 0.6862, 0.0975], ["O", "9b", 0.0047, 0.299, 0.6006]], "relaxed_in": "r²SCAN+U (U = 2.4 eV on Ni and 1 eV on Cr)", "starting_structure": "a calculated one from the Alexandria database"}, "values": {"anisotropy_constant_MJ_per_m3": null}, "ground_state": {"method": "r²SCAN+U", "program": "dft", "energy_above_hull_meV_per_atom": 71, "magnetic_order": "ferromagnetic"}, "notes_on_the_results": {"notes": ["None of the figures below is given as a value, since it is an oxide or a halide that comes out as a metal, which is often false and then spoils the anisotropy.", "Spin–orbit coupling is added to the collinear state by second variation. In r²SCAN the spin moments within atomic spheres are Ni1 1.41, Ni2 1.42, Cr 2.26, O1 0.04, O2 0.06 μB. This calculation leaves out the U, so its moments and gap differ from the ground state's. The net spin moment gives μ₀M = 0.68 T. The magnetic atoms are taken to be those of Ni1, Ni2 and Cr.", "The spins come out lying in the plane at right angles to c. Along c they cost 0.0145 meV per magnetic atom more, so K = −0.068 MJ/m³, to within about 0.013 from the k-points and their smearing.", "Orbital moments within atomic spheres, in second variation, with the spins along c and then along a, and positive where parallel to the atom's spin: Ni1 0.061 and 0.061; Ni2 0.059 and 0.064; Cr −0.028 and −0.029 μB.", "The remaining notes are on the crystal's structure and ground state.", "The gap depends on the magnetic order: on the k-points of the final runs in r²SCAN+U, an order with opposed spins at +15.7 meV per Ni or Cr atom has a gap of about 0.3 eV, where the given order has none.", "The crystal comes out as a metal with its U, which suits insulators: a U favours moments, and an order of charges or orbitals that would open a gap can be missed."]}, "run_times": {"this_property": ["r²SCAN single point with force-theorem magnetic anisotropy, 2 runs (10 atoms, 432 k-points, spin-polarised): 50 s and 2.3 min (3,456-point k-mesh for the non-self-consistent bands) on 16 vCPUs (AMD EPYC).", "pymatgen, Ewald sums of magnetic dipoles: 1 s on 4 vCPUs (AMD EPYC).", "Together these used 50 vCPU-minutes."]}}